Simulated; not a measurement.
{"formula": "CaAg3O(PO4)3", "space_group": "P2_1/m", "property": "Bader charges", "method": {"name": "r²SCAN, with Bader's analysis of the density", "program": "our DFT code", "known_error": "In our tests on over 100 crystals, our DFT code's and VASP's mean charges of an element differed by 0.01 e in the median, and by about 0.3 e at most, in perchlorates, where our DFT code's match a calculation with all the electrons."}, "notes": ["Sites are numbered by element in the order of the structure's list, and are given only where an element's atoms differ by 0.05 e or more.", "A Bader charge is not an oxidation state: in a salt it's usually smaller, and in an alloy it also counts how the atoms share the space.", "Our own script averages the atoms' charges, and gives any maximum of the density on a bond between two like atoms of a non-metal or metalloid to those atoms.", "Electrons between the atoms, as in an electride, count as an atom's unless the density has a maximum there.", "The remaining notes are on the crystal's structure and ground state.", "Without a U, r²SCAN can turn an insulating oxide or halide with moments into a metal.", "r²SCAN can give a metal moments that are too large, or that the real one lacks, and can choose the wrong order."], "structure": {"cell": {"a": 7.55, "b": 6.477, "c": 10.642, "beta": 100.67}, "sites": [["Ag", "2a", 0, 0, 0], ["Ag", "2e", 0.2629, 0.25, 0.5921], ["Ag", "2e", 0.7233, 0.25, 0.7489], ["Ca", "2e", 0.7029, 0.25, 0.188], ["P", "2e", 0.2053, 0.25, 0.2761], ["P", "2e", 0.3236, 0.25, 0.9072], ["P", "2e", 0.762, 0.25, 0.4895], ["O", "2e", 0.0228, 0.25, 0.1877], ["O", "2e", 0.1475, 0.25, 0.4086], ["O", "2e", 0.3961, 0.25, 0.7792], ["O", "2e", 0.477, 0.25, 0.0173], ["O", "2e", 0.6, 0.25, 0.5629], ["O", "2e", 0.8561, 0.25, 0.9306], ["O", "2e", 0.928, 0.25, 0.5925], ["O", "4f", 0.2014, 0.0561, 0.9002], ["O", "4f", 0.2598, 0.5689, 0.6086], ["O", "4f", 0.3242, 0.0659, 0.2514]], "relaxed_in": "r²SCAN", "starting_structure": "a calculated one from the Materials Project"}, "values": {"mean_charges_e": {"Ag": 1.32, "Ca": 1.69, "P": 3.86, "O": -1.32}, "charges_of_unlike_sites_e": {"Ag1": 1.29, "Ag2": 1.36, "Ag3": 1.31, "O1": -1.47, "O2": -1.29, "O3": -1.31, "O4": -1.51, "O5": -1.27, "O6": -0.77, "O7": -1.43, "O8": -1.38, "O9": -1.36, "O10": -1.35}, "mean_basin_volumes_Å3": {"Ag": 14.1, "Ca": 12.4, "P": 2.9, "O": 14.8}}, "ground_state": {"method": "r²SCAN", "program": "our DFT code", "energy_above_hull_meV_per_atom": 102, "magnetic_order": "ferromagnetic", "kind_of_order_is_decided_in_this_method": false}, "run_times": {"this_property": ["Our DFT code, r²SCAN single point with Bader charges (40 atoms, 200 k-points, spin-polarised): 1.9 min on 16 vCPUs (AMD EPYC)."]}}